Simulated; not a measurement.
{"formula": "GaRuSbO6", "space_group": "P4_2nm", "property": "surface energy and band edges", "of": {"face": "(1 0 1)", "terminations": ["O, with Ga at 0.11 Å, O at 0.23 Å, O at 1.36 Å and Ru at 1.48 Å beneath it as cut", "O, with Sb at 0.11 Å, O at 0.23 Å, O at 1.39 Å and Ru at 1.48 Å beneath it as cut"]}, "method": {"name": "r²SCAN on a slab, with HSE06 for the band edges that are marked so", "program": "dft"}, "notes": ["The cut breaks 8.5 Ga–O (1.97 to 1.99 Å) and 8.5 Sb–O (1.99 to 2.00 Å) bonds per nm², for the two new faces together.", "The slab's two sides differ, so its energy and stress are their means, and any pair of numbers is in the order of the terminations.", "The slab is bare and stoichiometric. A learned potential (PET-OMat) chose its cut and starting positions, from which r²SCAN relaxed it, with its middle held.", "The values leave out spin–orbit coupling.", "The remaining notes are on the crystal's structure and ground state.", "The magnetic orders were compared without spin–orbit coupling, which is strong on Ru, and can change which is lowest.", "r²SCAN can choose the wrong magnetic order, or give one to a crystal that really has none."], "caution": "Some of these results are doubtful; see the notes after them.", "values": {"mean_surface_energy_J_per_m2": null, "ionisation_energy_eV": null, "electron_affinity_eV": null}, "structure": {"cell": {"a": 4.57, "c": 9.261}, "sites": [["Ga", "2a", 0, 0, 0], ["Ru", "2a", 0, 0, 0.3334], ["Sb", "2a", 0, 0, 0.6668], ["O", "4c", 0.1922, 0.1922, 0.1643], ["O", "4c", 0.1949, 0.1949, 0.4994], ["O", "4c", 0.1956, 0.1956, 0.8336]], "relaxed_in": "r²SCAN", "starting_structure": "a calculated one from the Alexandria database", "slab": {"atoms": 180, "thickness_A": 20.5, "surface_cell": {"a": 9.14, "b": 10.33, "gamma": 90.0}}}, "ground_state": {"method": "r²SCAN", "program": "dft", "energy_above_hull_meV_per_atom": 9, "magnetic_order": "antiferromagnetic"}, "notes_on_the_results": {"notes": ["The slab, or the cell that it's set against, may not have kept the crystal's state of spins and orbitals, since the slab has under a quarter of that cell's gap. So its figures are unreliable, and none is given as a value.", "The remaining notes are on the crystal's structure and ground state.", "Without a U, the gap in r²SCAN of a compound with moments on an open d shell can be several times too narrow."], "on_the_method": {"known_error": "None applies, since it gives no value."}}, "run_times": {"this_property": ["The learned potential PET-OMat, first guess at the structure, which DFT may not use (36 atoms): 14 s on 4 vCPUs (AMD EPYC).", "The learned potential PET-OMat, screening and relaxations of candidate slabs, 6 runs: from 10 s (at most 96 atoms) to 12 min (at most 200 atoms, 9 faces) on 16 vCPUs (AMD EPYC), summing to 22 min.", "r²SCAN relaxation in a fixed cell, 8 runs (spin-polarised, cell with vacuum): from 3.0 min (108 atoms, 9 k-points, 8 steps) to 9.8 min (180 atoms, 9 k-points, 6 steps) on 16 vCPUs (AMD EPYC), summing to 45 min.", "r²SCAN relaxation in a fixed cell, 3 runs (spin-polarised, cell with vacuum): from 4.1 min (216 atoms, 8 k-points, 8 steps) to 9.9 min (180 atoms, 16 k-points, 7 steps) on 32 vCPUs, summing to 18 min.", "r²SCAN single point, 17 runs (spin-polarised): from 27 s (36 atoms, 96 k-points) to 6.8 min (180 atoms, 12 k-points, cell with vacuum) on 16 vCPUs, summing to 63 min.", "r²SCAN single point, 2 runs (180 atoms, 36 k-points, spin-polarised, cell with vacuum): 19 to 28 min each on 32 vCPUs (Intel Xeon).", "r²SCAN single point with band energies, 5 runs (spin-polarised): from 16 s (36 atoms, 75 k-points, bands at 1 k-point) to 14 min (216 atoms, 10 k-points, bands at 10 k-points, cell with vacuum) on 16 vCPUs, summing to 45 min.", "r²SCAN single point with band energies (36 atoms, 32 k-points, bands at 1 k-point, spin-polarised): 33 s on 4 vCPUs (Intel Xeon).", "HSE06 single point with band energies (36 atoms, 32 k-points, bands at 4 k-points, spin-polarised): 68 s on 32 vCPUs (AMD EPYC).", "HSE06 single point, 2 runs (108 atoms, 4 k-points, spin-polarised, cell with vacuum): 8.9 to 10 min each on 16 vCPUs (AMD EPYC).", "HSE06 single point (108 atoms, 6 k-points, spin-polarised, cell with vacuum): 9.8 min on 32 vCPUs (Intel Xeon).", "Together these used 92 vCPU-hours.", "These runs were for 5 cuts of its faces together."]}}